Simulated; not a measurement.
{"formula": "Pt5Ag", "space_group": "P4/mmm", "property": "magnetic moments under pressure", "method": {"name": "r²SCAN, from cells of slightly less and more volume with the shape and atoms relaxed, at 0 K", "program": "dft", "known_error": "In our tests of r²SCAN on three strongly magnetic metals, the net moment's fall with pressure was within 12% of the measured one in two of them, but three times too small in YFe₂, and in 29 crystals whose d ln m/d ln V was 1 or more, another meta-GGA found no magnetic order in half, and typically differed by a factor of two in the rest."}, "notes": ["The values leave out spin–orbit coupling."], "caution": "Some of these results are doubtful; see the notes after them.", "values": {"log_moment_slope_with_log_volume": 12.7, "hydrostatic_bulk_modulus_GPa": 224}, "structure": {"cell": {"a": 2.78, "c": 12.099}, "sites": [["Pt", "1a", 0, 0, 0], ["Pt", "2g", 0, 0, 0.3255], ["Pt", "2h", 0.5, 0.5, 0.1626], ["Ag", "1d", 0.5, 0.5, 0.5]], "relaxed_in": "r²SCAN", "starting_structure": "a calculated one from the Alexandria database"}, "ground_state": {"method": "r²SCAN", "program": "dft", "energy_above_hull_meV_per_atom": 32, "magnetic_order": "ferromagnetic", "kind_of_order_is_decided_in_this_method": false}, "notes_on_the_results": {"notes": ["With 2% less and more volume (steps of 0.02 in ln V), and the shape and atoms relaxed, in the same magnetic order, the pressure changes by +4.75 and −4.21 GPa, which is a bulk modulus of 224 GPa. Each 1% of volume changes a by 0.29% and c by 0.41%.", "The integral of the spin density's size, which is 0.13 μB per atom, changes by −25.18% when squeezed and by +25.70% when stretched, so d ln m/d ln V is 12.72. The net moment changes by −0.180 and +0.183 μB per formula unit.", "Its elastic constants didn't settle whether the structure is mechanically stable, and these results are for it with its symmetry kept.", "The remaining notes are on the crystal's structure and ground state.", "The magnetic order is undecided, since the lowest states are too close to rank with confidence. DFT often gives a metal weak moments that the real one lacks, so this one's may not be real.", "The moments vanish in a run with spin–orbit coupling, so the magnetic order that is given may exist only without it."]}, "run_times": {"this_property": ["r²SCAN relaxation in a fixed cell, 7 runs (6 atoms, 900 k-points, spin-polarised): from 7 s to 25 s (both of those: 1 step) on 16 vCPUs, summing to 2.0 min."]}}